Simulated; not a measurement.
{"formula": "Y2MgPd", "space_group": "P4/mmm", "property": "orbital make-up of the electronic states", "method": {"name": "r²SCAN, with Löwdin's projections of the states", "program": "our DFT code", "known_error": "In our tests on 61 crystals, our DFT code and VASP agreed within 0.05 eV on a centre and 1 point on a share nine times in ten, but another choice of orbitals often changes a share by 10 to 60% of itself, and typically moves a centre by 0.1 eV, or by 0.3 for an early metal's d and 0.7 for a metal's p."}, "notes": ["Our DFT code projects the states on free atoms' orbitals, made orthogonal by Löwdin's method, and our own script averages over energy, so counts and shares are approximate.", "A shell's centre is the mean energy of the middle 80% of its filled states, over all its element's atoms, and its marks are the means around their 10% and 90% points. Its count includes its share of the bonds, so a formally empty shell has one too.", "Energies are from the Fermi level, and states are counted down to −12 eV, or −17 for Y 4d. A shell may have gaps between its marks, so its centre is a mean and needn't be a level. Weight in a distant band can pull a mark far out, and the centre too.", "Densities of states are of both spins, and are converged to about 5%, except beside narrow peaks and in dips. Those at the Fermi level are averaged over about 0.1 eV, so beside a steep edge they take in its tail.", "The rest of the states lies in shells that aren't named, such as most elements' outer s, or in no orbital, as between the atoms. Most metals' empty p shells aren't projected on, so their neighbours' counts and shares take in part of that weight.", "The d shell of Y is wide enough to take in part of the neighbours' states, so its weight in the filled states and at the Fermi level can be too high."], "structure": {"cell": {"a": 3.596, "c": 7.563}, "sites": [["Y", "2g", 0, 0, 0.2801], ["Mg", "1c", 0.5, 0.5, 0], ["Pd", "1d", 0.5, 0.5, 0.5]], "relaxed_in": "r²SCAN", "starting_structure": "a calculated one from the Alexandria database"}, "values": {"filled_shells": {"Y 4d": {"electrons_per_atom": 2.2, "centre_eV": -1.72, "lower_mark_eV": -3.8, "upper_mark_eV": -0.3}, "Pd 4d": {"electrons_per_atom": 9.3, "centre_eV": -3.38, "lower_mark_eV": -3.9, "upper_mark_eV": -2.5}}, "states_at_the_fermi_level_per_eV_per_atom": 0.58, "mean_states_per_eV_per_atom_in_ranges_from_the_fermi_level": {"−1.5 to 0 eV": 0.64, "−0.3 to 0 eV": 0.62, "0 to 0.3 eV": 0.6, "0 to 1.5 eV": 0.9}, "shares_at_the_fermi_level_percent": {"Y 4d": 67, "Pd 4d": 6, "the rest": 27}, "states_at_the_fermi_level_per_eV_per_atom_of_its_element": {"Y 4d": 0.77, "Pd 4d": 0.15}}, "ground_state": {"method": "r²SCAN", "program": "our DFT code", "energy_above_hull_meV_per_atom": 39, "magnetic_order": "none"}, "notes_on_the_results": {"notes": ["Within 1.5 eV of the Fermi level the density of states, per eV and atom and averaged over about 0.1 eV, is highest (1.52) at +0.90 eV. Within 1.5 eV of the Fermi level it is lowest (0.36) at the lower end of that range."]}, "run_times": {"this_property": ["Our DFT code, r²SCAN single point with density of states (4 atoms, 500 k-points, 2,916-point k-mesh for the density of states): 21 s on 4 vCPUs (AMD EPYC)."]}}